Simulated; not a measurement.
{"series": "Guests making the same hops into vacancies of amorphous Mo₂C, in which only the guest changes", "guest": "Ga", "host": "amorphous Mo₂C", "what": "One Ga atom on a site of Mo, hopping into a vacancy of that site's element beside it. A real glass needn't diffuse by vacancies, which can close up, above all when it's warm.", "method": "Plane-wave PAW DFT in our DFT code, in neutral cells at the host's own lattice, with a Gaussian smearing of 0.1 eV and no vibrational terms. r²SCAN relaxed the atoms to about 0.025 eV/Å, and ran climbing-image elastic bands to 0.06, at the one k-point (¼, ¼, ¼) and without the program's default test that a top has only one unstable direction. Its energies are single points with a search for lower electronic states, on a shifted 2×2×2 mesh, with a smooth cutoff centred on 510 eV, and are extrapolated to no smearing. PBEsol and RPBE have the same structures, scaled to the host's volume in that functional, with no relaxation or search of their own, so a very low barrier can come out negative. They start from r²SCAN's state, or for a foreign guest from V to Ni afresh, with a moment on it.", "search": "The learned potential PET-MAD-S 1.6 tried 24 random vacancies, each with up to three of its nearest like atoms. 24 stayed open at both ends of a hop with a barrier, and each took its easiest such hop. r²SCAN ran 12 of them for the host's own atom, and these are among those that it confirmed. So they aren't a fair sample of all its sites, and probably favour that atom over a guest. A guest starts from that atom's band. The potential also relaxed three bowed paths for it, and r²SCAN ran the lowest that went another way, if that was about as low. Other neighbours' hops, and the vacancy's way back round the guest, weren't tried.", "definitions": "The substitution energy is that of exchanging a host atom for the guest, with both elements as reservoirs. It and the binding count from any lower state to which the host relaxed once its atom was put back (host_settled_by_eV). A vacancy's formation energy is against its own element too. The binding is positive where the guest makes the vacancy cheaper to form. The barrier is the path's top over its start. The activation over the host's own atom is the guest's barrier, less that atom's on the same hop and less the binding. An element's reference is its crystal, relaxed in each functional: orthorhombic (α) Ga; body-centred cubic Mo. A rate is (kT/h) exp(−barrier/kT), with that prefactor assumed, for a guest that is already at the start. It ignores the hop back, and so is no rate of diffusion. Neighbours lie within 0.45 Å of the sum of the two covalent radii. Charges and volumes are Bader's, and are null where the program warned of unstable basins at or beside the guest, and for Be, whose charges proved erratic. Moments are Hirshfeld's, and in a host that is otherwise no magnet a small one on the cell alone may be an artefact. atoms_near lists those within 3.6 Å of the guest, by their x, y and z from it in Å. band is at the one k-point, and gives each image's distance of the guest from its start in Å, and its energy in eV. Of the other bands, an unfinished one was usually stopped as too high, so its top is no saddle, and one to no well ends under 0.05 eV below its top. band's_warnings are the program's own codes. estimated_change_at_a_relaxed_volume_eV comes from the pressures and the bulk modulus, and isn't included in any value.", "lab_check": "This sort of host hasn't been checked. In metallic glasses, changes between guests in the main method's mean activation over the host's own atom missed those in measured activation energies of diffusion by 105% of their size.", "known_errors": "Sites differ, and one guest's barriers in one host scatter by a median 60% of their mean. A missed path leaves a barrier too high. Twice as many bowed paths from another seed moved 48 barriers by a mean of 0.000 eV (0.0% of their mean size). Going from the one k-point to the mesh moved 1309 barriers of voids and vacancies by a mean of 0.05 eV (5% of their mean size), and a 3×3×3 mesh then moved 16 voids' barriers by a mean of 0.02 eV (1% of their mean size). VASP's r²SCAN, on the same structures, differed from 23 barriers by a mean of 0.005 eV (0.5% of their mean size). The test of a top's order left 13 voids' barriers unchanged, 12 of them in metallic glasses. Three more, in trial cells of nitrides, gave no comparison, as the repeat found a lower start. No larger cell was tried.", "the_host": {"cells": "3 periodic cells with no surface, chosen from four or five for a low energy and no strong Bragg peak, though so small a cell can be partly ordered or demixed. Learned potentials quenched them from the melt (NEP89, under 1 GPa, at about 40 and 200 K/ps). The learned PET-MAD-S 1.6 annealed each briefly and kept whichever of 470 or more local disturbances, swaps of unlike atoms among them, lowered it, and r²SCAN relaxed it to about zero stress. Such a glass can still settle further, and a deposited film can be more porous, less pure or crystalline.", "atoms_in_a_cell": {"C": 36, "Mo": 72}, "in_r²SCAN_without_spin": {"density_g_cm3": 9.02, "one_cell's_rough_bulk_modulus_GPa": 280, "states_at_the_Fermi_level_per_eV_and_atom": 0.53, "mean_Bader_charges_e": {"C": -1.48, "Mo": 0.74}}}, "over_the_hops": {"on_Mo_sites": {"substitution_energy_eV": {"count": 4, "mean": {"r²SCAN": 0.39, "PBEsol": 0.42, "RPBE": 0.47}, "r²SCAN's_range": [-0.35], "r²SCAN's_standard_error": 0.45, "methods'_agreement_beyond_0.05_eV": {"on_each_member's_sign": {"agree": 3, "disagree": 0, "too_close_to_tell": 1}, "on_each_pair's_order": {"agree": 6, "disagree": 0}}}, "binding_to_the_vacancy_eV": {"count": 3, "mean": {"PBEsol": 0.28, "RPBE": 0.25}, "r²SCAN's_range": [0.0], "r²SCAN's_standard_error": 0.17, "methods'_agreement_beyond_0.05_eV": {"on_each_member's_sign": {"agree": 2, "disagree": 0, "too_close_to_tell": 1}, "on_each_pair's_order": {"agree": 3, "disagree": 0}}}, "barrier_eV": {"count": 1, "mean": {"r²SCAN": 0.73, "PBEsol": 0.65, "RPBE": 0.65}, "methods'_agreement_beyond_0.05_eV": {"on_each_member's_sign": {"agree": 1, "disagree": 0}}}, "activation_over_the_host's_own_atom_eV": {"count": 1, "mean": {"r²SCAN": -0.18, "PBEsol": -0.21, "RPBE": -0.15}, "methods'_agreement_beyond_0.05_eV": {"on_each_member's_sign": {"agree": 1, "disagree": 0}}}}}, "hops": [{"hop": 1, "cell": 1, "between_sites_of": "Mo", "no_barrier": "From both sites the guest relaxed to within 1 Å of one place, so it makes no hop between them.", "substitution_energy_eV": {"r²SCAN": -0.35, "PBEsol": -0.36}, "binding_to_the_vacancy_eV": {"r²SCAN": 0.0, "PBEsol": 0.01, "RPBE": -0.02}, "barrier_of_the_host's_own_atom_eV": {"r²SCAN": 0.32, "PBEsol": 0.25, "RPBE": 0.34}, "vacancy's_formation_energy_with_no_guest_eV": {"r²SCAN": 1.56, "PBEsol": 1.97, "RPBE": 1.5}, "in_r²SCAN": {"with_no_vacancy": {"distance_from_the_site_Å": 0.4, "neighbours": {"C": {"count": 1, "shortest_Å": 2.35, "mean_Å": 2.35}, "Mo": {"count": 9, "shortest_Å": 2.54, "mean_Å": 2.75}}, "charge_e": -0.13, "volume_Å³": 14.0, "moment_μB": 0.0}, "at_the_start": {"neighbours": {"C": {"count": 1, "shortest_Å": 2.14, "mean_Å": 2.14}, "Mo": {"count": 8, "shortest_Å": 2.65, "mean_Å": 2.79}}, "charge_e": 0.02, "volume_Å³": 15.6, "moment_μB": 0.0, "atoms_near": "C 0.75 0.97 1.76; Mo 2.03 -1.70 -0.03; Mo -0.14 1.80 -1.95; Mo 0.38 -1.19 2.40; Mo -1.74 -0.55 -2.05; Mo 1.77 2.10 0.05; Mo -0.87 -2.66 0.24; Mo 1.68 -0.30 -2.24; C -2.52 -1.50 -0.38; Mo -2.60 -0.74 1.71; Mo 2.67 0.25 1.98; C -1.66 2.82 -0.90"}}}, {"hop": 2, "cell": 1, "between_sites_of": "Mo", "no_barrier": "From both sites the guest relaxed to within 1 Å of one place, so it makes no hop between them.", "substitution_energy_eV": {"PBEsol": 1.86, "RPBE": 1.75}, "binding_to_the_vacancy_eV": {"PBEsol": 0.69, "RPBE": 0.58}, "barrier_of_the_host's_own_atom_eV": {"r²SCAN": 1.57, "PBEsol": 1.57, "RPBE": 1.57}, "vacancy's_formation_energy_with_no_guest_eV": {"r²SCAN": 2.3, "PBEsol": 2.8, "RPBE": 2.22}, "in_r²SCAN": {"with_no_vacancy": {"distance_from_the_site_Å": 0.3, "neighbours": {"C": {"count": 2, "shortest_Å": 2.15, "mean_Å": 2.28}, "Mo": {"count": 10, "shortest_Å": 2.65, "mean_Å": 2.85}}, "charge_e": 0.28, "volume_Å³": 12.5, "moment_μB": 0.0}, "at_the_start": {"neighbours": {"C": {"count": 1, "shortest_Å": 2.41, "mean_Å": 2.41}, "Mo": {"count": 7, "shortest_Å": 2.62, "mean_Å": 2.77}}, "charge_e": 0.35, "volume_Å³": 14.0, "moment_μB": 0.0}}}, {"hop": 3, "cell": 2, "between_sites_of": "Mo", "no_barrier": "From both sites the guest relaxed to within 1 Å of one place, so it makes no hop between them.", "no_binding": "The guest's places with and without the vacancy are 1.7 Å apart, so the difference between two sites might count as binding.", "doubts": ["At the start, the guest lies over 1 Å from its place in the hop of the host's own atom."], "substitution_energy_eV": {"r²SCAN": -0.02, "PBEsol": -0.06, "RPBE": 0.04}, "barrier_of_the_host's_own_atom_eV": {"r²SCAN": 0.85, "PBEsol": 0.68, "RPBE": 0.78}, "vacancy's_formation_energy_with_no_guest_eV": {"r²SCAN": 2.46, "PBEsol": 2.88, "RPBE": 2.36}, "in_r²SCAN": {"with_no_vacancy": {"distance_from_the_site_Å": 0.1, "neighbours": {"C": {"count": 1, "shortest_Å": 2.23, "mean_Å": 2.23}, "Mo": {"count": 10, "shortest_Å": 2.57, "mean_Å": 2.82}}, "charge_e": 0.06, "volume_Å³": 13.7, "moment_μB": 0.0}, "at_the_start": {"neighbours": {"Mo": {"count": 7, "shortest_Å": 2.62, "mean_Å": 2.81}}, "charge_e": 0.16, "volume_Å³": 15.7, "moment_μB": 0.0, "atoms_near": "C -2.55 0.47 -0.32; Mo 2.50 -0.48 0.63; C 0.06 -2.28 -1.40; Mo -1.87 1.30 1.42; Mo -1.39 1.78 -1.53; Mo -0.54 -0.64 2.60; Mo 0.62 -2.63 0.62; C -1.13 0.05 -2.66; Mo 2.27 1.32 -1.34; Mo 1.92 -1.55 -2.03; C 2.62 1.66 0.95; C 0.58 2.45 -2.13; C 0.03 1.45 3.18; Mo -3.21 -1.34 0.54"}}}, {"hop": 4, "cell": 3, "between_sites_of": "Mo", "barrier_eV": {"r²SCAN": 0.73, "PBEsol": 0.65, "RPBE": 0.65}, "end_over_start_eV": {"r²SCAN": 0.07, "PBEsol": -0.03, "RPBE": 0.0}, "substitution_energy_eV": {"PBEsol": 0.23, "RPBE": 0.33}, "binding_to_the_vacancy_eV": {"r²SCAN": 0.16, "PBEsol": 0.15, "RPBE": 0.19}, "activation_over_the_host's_own_atom_eV": {"r²SCAN": -0.18, "PBEsol": -0.21, "RPBE": -0.15}, "barrier_of_the_host's_own_atom_eV": {"r²SCAN": 0.75, "PBEsol": 0.71, "RPBE": 0.61}, "vacancy's_formation_energy_with_no_guest_eV": {"r²SCAN": 1.33, "PBEsol": 1.71, "RPBE": 1.27}, "log10_of_the_hop's_rate_per_s": {"100 °C": {"r²SCAN": 3.1, "PBEsol": 4.2, "RPBE": 4.2, "spread": 1.1}, "400 °C": {"r²SCAN": 7.7, "PBEsol": 8.3, "RPBE": 8.3, "spread": 0.6}}, "in_r²SCAN": {"with_no_vacancy": {"distance_from_the_site_Å": 0.3, "neighbours": {"Mo": {"count": 10, "shortest_Å": 2.53, "mean_Å": 2.79}}, "charge_e": -0.01, "volume_Å³": 13.2, "moment_μB": 0.0}, "at_the_start": {"neighbours": {"Mo": {"count": 9, "shortest_Å": 2.51, "mean_Å": 2.76}}, "charge_e": -0.05, "volume_Å³": 13.9, "moment_μB": 0.0, "atoms_near": "Mo 1.49 -1.88 0.73; C 1.19 2.26 0.48; Mo -2.36 0.57 0.95; C -0.82 0.64 2.41; Mo -0.36 2.37 -1.07; Mo -1.42 -0.01 -2.21; Mo 2.59 0.64 0.08; C 2.22 -0.96 -1.16; Mo -1.62 -2.20 -0.37; Mo -0.82 -1.38 2.48; Mo 0.70 -2.11 -1.95; Mo 1.62 0.52 -2.63; C -2.60 -1.50 1.37"}, "at_the_top": {"neighbours": {"C": {"count": 2, "shortest_Å": 1.98, "mean_Å": 2.05}, "Mo": {"count": 8, "shortest_Å": 2.57, "mean_Å": 2.91}}, "charge_e": 0.49, "volume_Å³": 14.1, "moment_μB": 0.0, "atoms_near": "C -1.64 0.07 1.12; C 0.65 1.70 -1.08; Mo 0.76 -2.38 -0.59; Mo 2.13 0.07 -1.47; Mo -1.53 -2.02 1.14; Mo -1.53 2.16 1.11; Mo -2.96 -0.05 -0.47; Mo 2.01 2.26 0.48; Mo -1.05 1.73 -2.46; Mo -0.68 0.27 3.11; C 1.46 -1.51 -2.48; Mo 3.08 -1.45 0.69; Mo 0.91 -2.06 2.65; C 3.45 0.61 0.27; C 0.12 -3.33 1.18"}, "moving_most_across_the_top": "the guest", "at_the_end": {"neighbours": {"C": {"count": 1, "shortest_Å": 2.24, "mean_Å": 2.24}, "Mo": {"count": 9, "shortest_Å": 2.58, "mean_Å": 2.85}}, "charge_e": 0.15, "volume_Å³": 13.8, "moment_μB": 0.0}, "jump_Å": 2.8, "neighbours_left_behind": 6, "other_atoms_that_moved_over_1_Å": [], "band": [[0.0, 0.0], [0.3, 0.08], [1.0, 0.44], [1.6, 0.76], [2.1, 0.51], [2.5, 0.19], [2.8, 0.02]], "moved_with_spin": false, "rise_in_the_cell's_pressure_from_start_to_top_GPa": -0.01, "estimated_change_at_a_relaxed_volume_eV": {"barrier": 0.0}}}], "run_times": ["r²SCAN relaxations and elastic bands in our DFT code, for a hop into a vacancy, 4 runs (107 atoms): 26 to 34 s each on one H200.", "searches for lower electronic states, and single points in r²SCAN, PBEsol and RPBE, in our DFT code, 5 runs (107 to 108 atoms): 27 to 96 s each on one H200.", "a search for paths on the learned potential PET-MAD-S 1.6, 4 runs (107 atoms): 46 to 458 s each on 4 vCPUs (AMD EPYC).", "r²SCAN relaxations and elastic bands in our DFT code, for a hop into a vacancy, 4 runs (107 atoms): 15 to 30 s each on one H100.", "searches for lower electronic states, and single points in r²SCAN, PBEsol and RPBE, in our DFT code, 10 runs (107 to 108 atoms): 28 to 85 s each on one H100.", "r²SCAN relaxations in our DFT code, of a guest on the host's site, 4 runs (108 atoms): 100 to 198 s each on 8 vCPUs (AMD EPYC 9755).", "r²SCAN relaxation of an element's crystal in our DFT code, 2 runs (1 to 4 atoms): 9 to 23 s each on 8 vCPUs (AMD EPYC).", "PBEsol relaxation of an element's crystal in our DFT code, 2 runs (1 to 4 atoms): 7 to 18 s each on 8 vCPUs (AMD EPYC).", "RPBE relaxation of an element's crystal in our DFT code, 2 runs (1 to 4 atoms): 6 to 18 s each on 8 vCPUs (AMD EPYC)."]}